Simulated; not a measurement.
{"formula": "AgAu2", "space_group": "I4_1/amd", "property": "optical response and colour of a metal", "method": {"name": "r²SCAN", "program": "dft", "known_error": "In our tests on 21 metals, its reflectance near 633 nm missed the measured one by 4 percentage points in the median, but by 19 to 28 in copper, TiN and AuAl₂, and in an earlier test by 38 in VN."}, "notes": ["The spectrum is that of independent particles, without local fields or spin–orbit coupling. The free electrons' damping isn't calculated, but taken as 0.1 eV. The transitions between bands are smeared by 0.1 eV, and their lifetimes, which would smooth peaks and dips, are left out.", "A reflectance is a flat surface's at normal incidence, and the colour is that of its mirror reflection in daylight. They and ε are means over polarisations. The film is free-standing and has that mean ε, and the sunlight is AM1.5G. The sphere is far smaller than the wavelength, and a value for a range is a mean over photon energy. The dip is the lowest clear local minimum from 390 to 750 nm, and its place is only rough.", "r²SCAN puts the filled d bands of Ag and Au too high, so any transitions from them begin too low, in a true metal by some tenths of an eV.", "The lowest plasmon is taken as the first energy at which ε₁ rises through zero with an ε₂ under 2, or under 5 if that zero is sharp."], "structure": {"origin_choice": 2, "cell": {"a": 4.125, "c": 24.537}, "sites": [["Ag", "8e", 0, 0.25, 0.2914], ["Au", "8e", 0, 0.25, 0.1245], ["Au", "8e", 0, 0.25, 0.7915]], "relaxed_in": "r²SCAN", "starting_structure": "a calculated one from the Alexandria database"}, "values": {"unscreened_plasma_energy_of_free_electrons_eV": 8.02, "least_unscreened_plasma_energy_over_polarisations_eV": 7.91, "polarisation_of_plasmon_and_onset": "none, as they are those of the mean ε", "lowest_plasmon_eV": null, "interband_onset_eV": null, "reflectance_percent": {"450 nm": 38, "550 nm": 82, "633 nm": 93, "650 nm": 93}, "permittivity_at_633_nm": {"ε1": -14, "ε2": 2.1}, "dip_in_reflectance": {"wavelength_nm": 450, "reflectance_percent": 38}, "interband_ε2": {"0.5 eV": 66, "0.75 eV": 25, "1 eV": 9.0, "1.25 eV": 4.4, "1.5 eV": 2.6, "2 eV": 1.2, "3 eV": 7.0, "5 eV": 4.3}, "plasmonic_quality_−ε1/ε2_at_633_nm": 6.7, "colour_CIELAB": {"L*": 91, "a*": 2, "b*": 37, "C*": 37}, "sunlight_absorbed_by_an_opaque_piece_percent": 18, "daylight_through_a_10_nm_film_percent": 64, "width_of_hyperbolic_range_eV": 0.0, "absorption_of_a_small_sphere_in_water_um2_per_um3": {"400 to 700 nm": 35, "700 to 1350 nm": 0.78}, "mean_interband_ε2_from_800_to_2500_nm": 16}, "ground_state": {"method": "r²SCAN", "program": "dft", "energy_above_hull_meV_per_atom": 1, "magnetic_order": "none"}, "notes_on_the_results": {"notes": ["The free electrons' plasma energy is 8.02 eV (8.1 across c and 7.9 along c). The mean ε₁ first rises through zero at 5.69 eV, but with an ε₂ of 3.7 that is too damped to count as a plasmon. With such a loss a zero counts only if its width is under a fifth of its energy, and this one's width is more than that energy. The mean ε has no plasmon up to 24 eV.", "Up to 8 eV, the mean ε₂ of the transitions between bands has a local peak of 7.7 at 3.4 eV. It is already over 1 at 0.3 eV, the lowest energy that is looked at, so no onset is given.", "Between 0.5 and 5 eV, a small sphere of it in water absorbs with its most prominent peak at 2.40 eV, where its cross-section for each volume is 80 μm² per μm³ and ε is −4.0 + 3.0i for the polarisation that absorbs most. The sphere's plasmon needs ε₁ near −3.5 and a small ε₂.", "From 5.66 eV to 5.75 eV, ε₁ is negative for one polarisation and positive for another. But to count as hyperbolic it has to be larger in size than ε₂ in both, and no such range is 0.05 eV wide. Within that stretch it comes nearest at 5.71 eV, where ε is 0.05 + 3.7i across c and −0.06 + 3.6i along c."]}, "run_times": {"this_property": ["r²SCAN single point with independent-particle optics (12 atoms, 288 k-points, 182 bands, k·p interpolation between the k-points): 3.8 min on 4 vCPUs (Intel Xeon)."]}}